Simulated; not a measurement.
{"material": "amorphous Ta₅₆Zr₄₄ oxide", "family": "optical oxide films and glasses", "design": {"base": "Ta", "second": "Zr", "second_percent": 44, "third": null, "third_percent": 0, "fourth": null, "fourth_percent": 0}, "nominal_atomic_percent": {"O": 69.51, "Ta": 17.07, "Zr": 13.41}, "method": "One cell of this glass, which learned potentials quenched from the melt and DFT then relaxed. One cell's values scatter about the glass's. Springs kept the hot anions from pairing. So fast a quench leaves more disorder than a real glass has, and the composition may really crystallise or unmix. VASP then calculated the cells in r²SCAN+rVV10 at one k-point, without spin. A cell counts as relaxed if no force is over 0.15 eV/Å. A learned potential proposes how the ions follow a strain or a field, and directions in which it slides are pinned. That can leave one cell's modulus a fifth too high. The moduli are Voigt's averages, an upper bound. Neighbours are counted within 1.32 times the cation's usual distance to its three nearest anions, and their means are over the cations. The mean bond length averages each kind of bond's median. The formation energy is from the elements' crystals and molecules, whose runs had their own cutoff and k-meshes, with no correction. The electrons' responses are plain r²SCAN's. The spectrum is of independent electrons on a finer mesh, with the empty bands raised by HSE06's shift. Tauc's line is fitted where α is 30,000 to 200,000 per cm, and no gap is given where it ends well below the cells' lowest transitions. The index is at 633 nm, from ε∞ in a finite field, with that spectrum's dispersion.", "check_against_measurements": {"summary": "Against measurements on dense films and bulk glasses of oxides and oxynitrides, this method's mean error, and its root-mean-square error in a change, were: density 1% low and 5% (45 cases); Young's modulus 18% low and 21% (29 cases); index 1% high and 3% (34 cases); dielectric constant κ 3% low and 37% (76 cases); Tauc gap 13% low and 23% (31 cases, and 1 with no value). Over amorphous materials of all sorts, they were 1% high and 2% for 50 bond lengths, and 1% high and 13% for 53 coordination numbers. No formation energy or thermal conductivity was compared.", "properties": {"density": {"bar": "met", "least_change_taken_as_resolved": "12%"}, "Young's modulus": {"bar": "missed, with an error in a change of 21% (23% among films), against a bar of 11% and 64% for predicting no change", "least_change_taken_as_resolved": "26%"}, "refractive index": {"bar": "missed, with an error in a change of 4.1% among films, against a bar of 3.5% and 19% for predicting no change", "least_change_taken_as_resolved": "7%"}, "dielectric constant κ": {"bar": "missed, with an error in a change of 37% (45% among films), against a bar of 15% and 90% for predicting no change", "least_change_taken_as_resolved": "57%"}, "Tauc gap": {"bar": "missed, with an error in a change of 23%, against a bar of 9% and 39% for predicting no change", "least_change_taken_as_resolved": "26%"}, "mean bond length": {"bar": "missed, with an error in a change of 2.7% among films, against a bar of 2% and 22% for predicting no change", "least_change_taken_as_resolved": "4%"}, "mean coordination number": {"bar": "missed, with an error in a change of 13% (15% among films), against a bar of 10% and 69% for predicting no change", "least_change_taken_as_resolved": "17%"}}}, "known_limit": "In the comparison with measurements, five of nine films with much La or Zr had a calculated κ of 1.6 to 1.8 times the measured one, though two of LaLuO₃ had a third too little. So a rise in κ that comes from adding either may not be real.", "atoms_in_the_cell": {"O": 68, "Ta": 16, "Zr": 14}, "density_g_per_cm3": 7.056, "youngs_modulus_gpa": 130.007, "mean_coordination": 6.133, "mean_bond_length_angstrom": 2.059, "formation_energy_ev_per_atom": -3.312, "static_dielectric_constant": 21.701, "refractive_index": 2.19, "tauc_gap_ev": 4.743, "bulk_modulus_gpa": 111.192, "shear_modulus_gpa": 49.806, "electronic_dielectric_constant": 4.609, "hse06_gap_between_levels_at_gamma_ev": 4.748, "failures": [], "structure_from_the_learned_potential": {"cubic_cell_side_angstrom": 10.769, "positions_angstrom": {"O": [[6.517, 9.895, 7.843], [8.709, 3.744, 6.263], [6.155, 1.729, 7.089], [2.843, 7.888, 7.655], [0.989, 3.305, 6.413], [8.943, 6.729, 7.598], [0.015, 9.581, 6.597], [9.042, 9.892, 9.07], [6.84, 4.212, 9.584], [9.471, 8.46, 4.354], [3.852, 3.3, 6.341], [10.65, 6.086, 5.342], [2.728, 2.198, 4.156], [2.581, 0.151, 2.382], [4.726, 7.028, 5.891], [6.035, 4.668, 7.308], [8.721, 5.442, 0.4], [2.742, 5.386, 5.466], [3.243, 1.608, 7.92], [0.342, 1.742, 2.201], [9.979, 0.75, 10.68], [7.003, 9.047, 10.292], [0.982, 4.731, 3.403], [8.809, 7.447, 9.893], [9.178, 3.868, 8.996], [5.937, 6.437, 0.241], [1.682, 10.186, 8.361], [9.157, 7.026, 2.177], [10.451, 1.625, 4.703], [7.875, 1.666, 1.585], [0.627, 7.845, 9.093], [6.045, 7.447, 2.641], [7.707, 6.205, 4.799], [6.202, 10.503, 1.748], [6.214, 7.291, 8.367], [7.742, 10.764, 4.268], [0.785, 7.166, 2.675], [3.883, 8.754, 0.969], [7.599, 1.774, 9.692], [1.758, 8.053, 5.191], [7.288, 2.713, 4.087], [5.516, 4.784, 4.439], [3.513, 7.001, 3.418], [1.257, 2.778, 9.42], [4.172, 0.941, 0.152], [0.466, 8.989, 0.817], [6.91, 4.301, 1.86], [4.373, 3.708, 10.144], [3.79, 10.105, 6.528], [5.056, 1.974, 2.359], [8.335, 8.82, 6.52], [9.223, 4.444, 3.387], [10.146, 3.489, 0.725], [4.217, 9.63, 9.114], [8.694, 9.369, 1.48], [3.57, 5.331, 8.011], [1.898, 0.204, 5.371], [4.014, 4.794, 1.871], [1.686, 0.365, 10.565], [5.466, 0.897, 4.783], [8.528, 0.804, 6.586], [3.429, 6.47, 10.299], [0.606, 5.861, 0.031], [4.394, 9.578, 3.509], [2.272, 2.79, 1.098], [5.975, 9.088, 5.53], [0.996, 5.32, 8.263], [0.168, 10.146, 3.481]], "Ta": [[4.238, 10.384, 1.67], [3.188, 0.344, 9.307], [6.723, 1.162, 3.059], [0.594, 2.069, 0.293], [5.093, 8.03, 4.171], [7.901, 8.42, 8.434], [9.056, 7.117, 5.653], [1.371, 1.046, 3.548], [1.689, 6.315, 4.266], [4.603, 5.022, 6.035], [7.316, 4.504, 3.631], [2.092, 6.689, 8.962], [1.877, 9.387, 6.493], [4.049, 3.111, 1.105], [10.281, 8.688, 2.389], [6.802, 0.184, 6.209]], "Zr": [[4.911, 8.592, 7.407], [0.216, 9.785, 9.785], [7.66, 7.473, 0.807], [2.219, 3.577, 7.839], [10.295, 3.635, 5.119], [10.483, 5.428, 1.797], [9.884, 5.706, 9.362], [7.932, 0.066, 0.008], [9.662, 10.48, 5.221], [8.116, 3.421, 0.233], [4.296, 6.74, 1.412], [5.306, 5.394, 9.272], [7.54, 3.138, 7.852], [3.725, 1.363, 5.72]]}}, "structure_relaxed_by_dft": {"cubic_cell_side_angstrom": 10.737, "positions_angstrom": {"O": [[6.495, 9.857, 7.853], [8.647, 3.757, 6.22], [6.082, 1.7, 7.056], [2.82, 7.874, 7.672], [0.95, 3.287, 6.379], [8.898, 6.711, 7.571], [0.006, 9.529, 6.59], [8.992, 9.867, 9.048], [6.842, 4.212, 9.547], [9.442, 8.448, 4.329], [3.825, 3.293, 6.307], [10.606, 6.075, 5.3], [2.753, 2.199, 4.136], [2.575, 0.133, 2.398], [4.706, 7.004, 5.897], [5.998, 4.632, 7.286], [8.717, 5.427, 0.394], [2.707, 5.375, 5.483], [3.234, 1.609, 7.874], [0.332, 1.705, 2.186], [9.936, 0.771, 10.618], [6.964, 8.996, 10.276], [0.982, 4.705, 3.382], [8.791, 7.431, 9.875], [9.158, 3.835, 8.961], [5.926, 6.408, 0.239], [1.676, 10.194, 8.339], [9.166, 7.007, 2.166], [10.415, 1.626, 4.683], [7.86, 1.665, 1.572], [0.587, 7.837, 9.014], [6.077, 7.404, 2.621], [7.65, 6.228, 4.761], [6.201, 10.467, 1.721], [6.187, 7.253, 8.349], [7.736, 10.714, 4.264], [0.829, 7.145, 2.644], [3.84, 8.716, 0.97], [7.545, 1.764, 9.653], [1.757, 8.03, 5.178], [7.281, 2.709, 4.053], [5.489, 4.784, 4.415], [3.533, 6.979, 3.429], [1.298, 2.755, 9.387], [4.166, 0.965, 0.173], [0.492, 8.961, 0.797], [6.866, 4.284, 1.826], [4.374, 3.678, 10.117], [3.794, 10.065, 6.505], [5.045, 1.951, 2.379], [8.304, 8.816, 6.501], [9.186, 4.469, 3.348], [10.139, 3.501, 0.726], [4.195, 9.623, 9.117], [8.685, 9.356, 1.477], [3.54, 5.321, 7.998], [1.895, 0.217, 5.379], [3.987, 4.784, 1.888], [1.682, 0.357, 10.567], [5.477, 0.87, 4.755], [8.493, 0.827, 6.577], [3.429, 6.433, 10.285], [0.658, 5.873, 10.71], [4.435, 9.536, 3.496], [2.264, 2.801, 1.107], [5.97, 9.044, 5.54], [0.965, 5.302, 8.206], [0.19, 10.113, 3.488]], "Ta": [[4.22, 10.342, 1.675], [3.176, 0.379, 9.295], [6.712, 1.138, 3.052], [0.599, 2.055, 0.29], [5.121, 7.975, 4.168], [7.866, 8.386, 8.425], [9.015, 7.112, 5.63], [1.37, 1.059, 3.562], [1.686, 6.303, 4.253], [4.578, 5.017, 6.022], [7.281, 4.505, 3.6], [2.041, 6.642, 8.986], [1.874, 9.351, 6.503], [4.049, 3.096, 1.12], [10.272, 8.668, 2.371], [6.782, 0.154, 6.199]], "Zr": [[4.873, 8.558, 7.419], [0.207, 9.763, 9.744], [7.631, 7.447, 0.829], [2.203, 3.57, 7.786], [10.24, 3.64, 5.082], [10.483, 5.41, 1.771], [9.832, 5.69, 9.3], [7.887, 0.07, 0.012], [9.638, 10.454, 5.211], [8.104, 3.404, 0.227], [4.285, 6.717, 1.408], [5.286, 5.371, 9.253], [7.497, 3.104, 7.822], [3.74, 1.354, 5.713]]}}, "run_times": ["melt and quench on the learned potential PET-MAD-S 1.6 (with VASP's single points, to correct its pressure), 2 runs (102 atoms): 3,907 to 4,994 s each on 4 vCPUs (AMD EPYC, Intel Xeon).", "r²SCAN+rVV10 relaxation in VASP, 6 runs (98 to 102 atoms): 321 to 2,606 s each on 16 vCPUs (AMD EPYC, Intel Xeon).", "r²SCAN response to a field in VASP, 4 runs (98 to 102 atoms): 997 to 2,862 s each on 16 vCPUs (AMD EPYC, Intel Xeon).", "r²SCAN+rVV10 force constants in VASP, 4 runs (98 to 102 atoms): 466 to 804 s each on 16 vCPUs (AMD EPYC).", "r²SCAN+rVV10 elastic constants in VASP, 6 runs (98 to 102 atoms): 708 to 1,314 s each on 16 vCPUs (AMD EPYC, Intel Xeon).", "HSE06 levels in VASP, 4 runs (98 to 102 atoms): 183 to 381 s each on 16 vCPUs (AMD EPYC, Intel Xeon).", "r²SCAN optical spectrum in VASP, 4 runs (98 to 102 atoms): 472 to 1,409 s each on 16 vCPUs (AMD EPYC, Intel Xeon).", "melt and quench on the learned potential PET-MAD-S 1.6, 4 runs (98 to 102 atoms): 4,471 to 7,698 s each on 4 vCPUs (AMD EPYC, Intel Xeon)."]}